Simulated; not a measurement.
{"formula": "Sc5Cu2Te", "space_group": "I4/mcm", "property": "orbital make-up of the electronic states", "method": {"name": "r²SCAN, with Löwdin's projections of the states", "program": "our DFT code", "known_error": "In our tests on 61 crystals, our DFT code and VASP agreed within 0.05 eV on a centre and 1 point on a share nine times in ten, but another choice of orbitals often changes a share by 10 to 60% of itself, and typically moves a centre by 0.1 eV, or by 0.3 for an early metal's d and 0.7 for a metal's p."}, "notes": ["Our DFT code projects the states on free atoms' orbitals, made orthogonal by Löwdin's method, and our own script averages over energy, so counts and shares are approximate.", "A shell's centre is the mean energy of the middle 80% of its filled states, over all its element's atoms, and its marks are the means around their 10% and 90% points. Its count includes its share of the bonds, so a formally empty shell has one too.", "Energies are from the Fermi level, and states are counted down to −12 eV, or −17 for Sc 3d, Te 5s and Te 5p. A shell may have gaps between its marks, so its centre is a mean and needn't be a level. Weight in a distant band can pull a mark far out, and the centre too.", "Densities of states are of both spins, and are converged to about 5%, except beside narrow peaks and in dips. Those at the Fermi level are averaged over about 0.1 eV, so beside a steep edge they take in its tail.", "The rest of the states lies in shells that aren't named, such as most elements' outer s, or in no orbital, as between the atoms. Most metals' empty p shells aren't projected on, so their neighbours' counts and shares take in part of that weight.", "The d shell of Sc is wide enough to take in part of the neighbours' states, so its weight in the filled states and at the Fermi level can be too high.", "These states are calculated without spin–orbit coupling, which would split Te 5p."], "values": {"filled_shells": {"Sc 3d": {"electrons_per_atom": 1.9, "centre_eV": -1.48, "lower_mark_eV": -4.4, "upper_mark_eV": -0.2}, "Cu 3d": {"electrons_per_atom": 9.6, "centre_eV": -3.43, "lower_mark_eV": -3.8, "upper_mark_eV": -3.1}, "Te 5s": {"electrons_per_atom": 1.7, "centre_eV": -12.88, "lower_mark_eV": -13.0, "upper_mark_eV": -11.0}, "Te 5p": {"electrons_per_atom": 4.6, "centre_eV": -4.73, "lower_mark_eV": -5.7, "upper_mark_eV": -2.7}}, "states_at_the_fermi_level_per_eV_per_atom": 0.42, "mean_states_per_eV_per_atom_in_ranges_from_the_fermi_level": {"−1.5 to 0 eV": 0.79, "−0.3 to 0 eV": 0.8, "0 to 0.3 eV": 0.53, "0 to 1.5 eV": 1.06}, "shares_at_the_fermi_level_percent": {"Sc 3d": 74, "Cu 3d": 3, "Te 5p": 1, "the rest": 22}, "states_at_the_fermi_level_per_eV_per_atom_of_its_element": {"Sc 3d": 0.5, "Cu 3d": 0.051, "Te 5s": 0.002, "Te 5p": 0.028}}, "structure": {"cell": {"a": 7.422, "c": 11.887}, "sites": [["Sc", "4c", 0, 0, 0], ["Sc", "16l", 0.1539, 0.6539, 0.1383], ["Cu", "8h", 0.3672, 0.8672, 0], ["Te", "4a", 0, 0, 0.25]], "relaxed_in": "r²SCAN", "starting_structure": "a calculated one from the Alexandria database"}, "ground_state": {"method": "r²SCAN", "program": "our DFT code", "energy_above_hull_meV_per_atom": 2, "magnetic_order": "none"}, "notes_on_the_results": {"notes": ["Within 1.5 eV of the Fermi level the density of states, per eV and atom and averaged over about 0.1 eV, is highest (1.67) at +0.65 eV. It stays above half of that from +0.28 to +1.28 eV. Within 1.5 eV of the Fermi level it is lowest (0.39) at the upper end of that range."]}, "run_times": {"this_property": ["Our DFT code, r²SCAN single point with density of states (16 atoms, 6×6×6 k-mesh, 11×11×11 k-mesh for the density of states): 24 s on 16 vCPUs (AMD EPYC)."]}}